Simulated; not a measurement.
{"formula": "CaCu2O3", "space_group": "Cmmm", "property": "vacancy", "of": {"defect": "Ca vacancy", "charge": 0}, "method": {"name": "r²SCAN supercell, relaxed in a fixed cell", "program": "dft", "known_error": "In 25 pure metals the vacancy's energy was 0.3 eV from the measured one on average and up to 1.1 eV off, and five vacancies other than O's in compounds with a gap were 0.2 to 1.1 eV too low; no alloy or metallic compound was checked, and of magnetic compounds only two oxides, whose O vacancies were 0.3 and 0.9 eV too high."}, "notes": ["It is in an antiferromagnetic supercell of 96 atoms that repeats every 10.4 Å.", "In the compound the chemical potential of Ca is at most its element's, and wherever it is lower, the vacancy costs less by as much.", "Only the neutral defect was calculated, though in a crystal with a gap a charged one may cost less.", "The remaining notes are on the crystal's structure and ground state.", "r²SCAN can choose the wrong magnetic order, or give one to a crystal that really has none."], "caution": "Some of these results are doubtful; see the notes after them.", "structure": {"cell": {"a": 3.871, "b": 11.393, "c": 3.224}, "sites": [["Ca", "2a", 0, 0, 0], ["Cu", "4j", 0, 0.334, 0.5], ["O", "2c", 0.5, 0, 0.5], ["O", "4j", 0, 0.166, 0.5]], "relaxed_in": "r²SCAN", "starting_structure": "a calculated one from the Open Quantum Materials Database"}, "values": {"formation_energy_with_its_atom_put_in_its_element_eV": 7.28, "the_same_with_no_atom_moved_eV": 8.6, "element_as": "fcc Ca (space group Fm-3m)", "change_of_net_moment_muB": 0.0}, "ground_state": {"method": "r²SCAN", "program": "dft", "energy_above_hull_meV_per_atom": 41, "magnetic_order": "antiferromagnetic"}, "notes_on_the_results": {"notes": ["Relaxing moves the nearest atoms: 8 O by 0.16 Å outwards on average.", "The crystal's gap in r²SCAN is 1.03 eV, and the vacancy leaves 2.0 holes in the valence band or near it.", "Many real oxides, nitrides and halides trap a hole on one or two anions beside a cation's vacancy, and a functional without exact exchange tends to spread it. So such a vacancy's empty levels may lie much deeper in the gap, and nothing here shows that it is a shallow acceptor.", "A learned potential (PET-OMat) gave DFT its first guess, and found no other low minimum by pushing the atoms around this vacancy. Four further starting structures for DFT had a new bond between two of the vacancy's anions. Those gave no clearly lower form. Also relaxed: the same site from a starting structure with bonded anions, 2.22 eV higher (its largest move is O's 0.85 Å and its shortest new contact is O–O at 1.54 Å).", "The remaining notes are on the crystal's structure and ground state.", "Without a U, the gap in r²SCAN of a compound with moments on an open d shell can be several times too narrow."]}, "run_times": {"this_property": ["The learned potential PET-OMat, relaxations of a supercell with a vacancy (95 atoms, 1 defect position): 50 s on 16 vCPUs (AMD EPYC).", "r²SCAN relaxation in a fixed cell, 6 runs (9 k-points, spin-polarised): from 98 s (96 atoms, 4 steps) to 7.1 min (95 atoms, 9 steps) on 16 vCPUs (Intel Xeon), summing to 29 min.", "r²SCAN single point, 10 runs (95 atoms, spin-polarised): from 63 s to 4.4 min (both of those: 9 k-points) on 16 vCPUs, summing to 26 min.", "r²SCAN single point, 2 runs (12 atoms, spin-polarised): 14 s (72 k-points) and 20 s (144 k-points) on 4 vCPUs (Intel Xeon).", "Together these used 15 vCPU-hours.", "Its runs, timed or not, include those on the perfect crystal, but not any shared ones behind its element's energy."]}}